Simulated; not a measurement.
{"formula": "CsCuBrCl", "space_group": "Cmcm", "property": "band gap", "method": {"name": "HSE06, without phonons or spin–orbit coupling, but for the values that name the coupling", "program": "dft", "known_error": "In our tests on 80 compounds of Cu or Ag, HSE06 missed the measured gap by 0.35 eV on average, and was usually too narrow."}, "notes": ["The remaining notes are on the crystal's structure and ground state.", "r²SCAN binds monovalent Cu in halides too weakly against divalent Cu and the metal, by 0.3 to 0.5 eV for each Cu atom in our tests against measurement. So it makes the real CuCl, CuBr and CuI unstable, and halides with less Cu too stable."], "values": {"band_gap_eV": 3.37, "gap_type": "direct", "valence_top_at": "Γ", "conduction_bottom_at": "Γ", "least_direct_gap_eV": 3.37, "band_gap_with_spin_orbit_eV": 3.36}, "structure": {"cell": {"a": 4.221, "b": 15.273, "c": 7.292}, "sites": [["Cs", "4c", 0, 0.3708, 0.25], ["Cu", "4c", 0, 0.0973, 0.25], ["Br", "4c", 0, 0.6785, 0.25], ["Cl", "4a", 0, 0, 0]], "relaxed_in": "r²SCAN+rVV10", "starting_structure": "a calculated one, made by putting other elements into a structure from the Materials Project or the Crystallography Open Database and relaxing it with the learned potential PET-OMat"}, "ground_state": {"method": "r²SCAN+rVV10", "program": "dft", "energy_above_hull_meV_per_atom": 20, "band_gap_eV": 1.99, "magnetic_order": "none"}, "notes_on_the_results": {"notes": ["The gap with spin–orbit coupling is HSE06's, less the 0.01 eV that the coupling takes from the gap in r²SCAN on this structure."]}, "run_times": {"this_property": ["HSE06 single point (8 atoms, 48 k-points): 17 s on 16 vCPUs (Intel Xeon).", "r²SCAN single point, 2 runs (8 atoms): 9 s (160 k-points) and 13 s (48 k-points) on 4 vCPUs (Intel Xeon).", "r²SCAN single point with band energies, 2 runs (8 atoms, 48 k-points): 10 s (bands at 8 k-points) and 18 s (bands at 71 k-points) on 4 vCPUs (Intel Xeon).", "r²SCAN+SOC single point with band energies (8 atoms, 48 k-points, with a search for the band edges over many further k-points): 14 s on 16 vCPUs (Intel Xeon).", "Together these used 12 vCPU-minutes.", "Of these, the runs added for a study of the band edges with spin–orbit coupling (methods run: r²SCAN, r²SCAN+SOC) used 7.1 vCPU-minutes.", "A calculation may also rest on runs that weren't added for it."]}}